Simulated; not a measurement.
{"subject": "A step of wet etching: the Ge–O bond of GeCl₃–OGeH₃, attacked in water by water, with 3 further water molecules", "context": "The cluster is a free molecule that stands for one site of GeO₂, with no lattice to hold it. The etchant is met in rinses and every aqueous bath. Clusters and etchants are crossed systematically, so this needn't be a workable etch, and one step's rate isn't a film's etch rate.", "cluster_smiles": "[Cl][Ge:1]([Cl])([Cl])[O:2][GeH3]", "etchant_smiles": "[OH2:3]", "numbered_atoms": "1 is the centre, 2 leaves it, and 3 or an atom like it attacks. Protons on N, O, S and halogens are free to move, so the names are of the starting forms.", "total_charge": 0, "method": {"search": "A learned potential (OrbMol-v2), with a correction for the solvent that we fitted to DFT, searched at random for the complexes, intermediates and saddles, with protons passing directly or by way of the other molecules. It kept only paths on which the named etchant breaks the named bond, though a water may bind the centre too, and which leave the cluster's other bonds whole. So an attack by another of the molecules, on another bond or on a capping group may be faster. Most of that search ran on a quicker network that we taught to copy the potential, which then refined the lowest. All structures are closed shells, so no path by way of radicals, or of the solid's own electrons and holes, was searched.", "structures_and_vibrations": "B3LYP-D4 in PySCF, in a C-PCM continuum of water with SMD's radii (but at least 2 Å for metals), then converged the lowest candidates, followed each saddle downhill to both its ends by relaxations in short steps, and gave the vibrations, by differences of its forces. Its basis is def2-SVP on H to F, and def2-TZVP on heavier atoms without the main groups' f functions, with diffuse functions on N, chalcogens and halogens. Every structure, vibration and energy here is from DFT or beyond. ", "energies": "Final energies are single points by PySCF, in the def2-TZVPD basis with density fitting, in SMD's continuum of water at 25 °C, with SMD18's radii for Br and I and at least 2 Å for each metal. Elements past Kr have def2's scalar-relativistic core potentials, and there is no other relativity, no spin–orbit coupling and no counterpoise correction. The second continuum is C-PCM, with 1.2 times the van der Waals radii (1.32 Å for H, and at least 2.4 Å for metals) and no surface tensions. The values in a vacuum are on the same structures. There most ions with two or more negative charges don't bind their last electrons, which only the basis holds in. CCSD(T) is a composite estimate of its basis limit in a vacuum, with ωB97M-V's solvation energy added: Hartree–Fock in quadruple zeta, MP2's correlation extrapolated from triple and quadruple zeta (both by PySCF), and Psi4's DLPNO-CCSD(T) less its local MP2 in triple zeta, with its normal cut-offs, but for a tight one on pairs and looser ones on triples. The bases are jun-cc-pV(n+d)Z for H, B to F and Al to Cl, cc-pwCVnZ for the d block, and aug-cc-pwCVnZ less its highest diffuse shell for the heavier p block, with core potentials from Cu on. The d block's outer cores and the heavier p block's d shells are correlated, and other cores are frozen. On 14 small reactions of ours, the local approximation was 0.014 eV (0.6% of their mean size) from canonical CCSD(T) on average, and at most 0.04 eV (3%), and bound every complex a little too weakly.", "charges_and_bond_orders": "Charges, Wiberg's bond orders (both in intrinsic atomic orbitals) and frontier levels are ωB97M-V's in SMD. Atoms are numbered by their lines in that point's own structure, and angles are in degrees.", "free_energies": "A free energy adds to each method's energy the zero-point and thermal terms of a rigid rotor and harmonic oscillator, with Grimme's free-rotor entropy for soft modes, at 1 mol/L. Each state is the lowest arrangement that was found for it, with no symmetry number or entropy of conformers, so values are for one bond. Changes of conformer and of hydrogen bonds, the moves of protons away from an intermediate's centre or within the reactants' and products' complexes, and a metal's uptake of water are all taken to be fast.", "barriers_and_rates": "The barrier is the largest rise in free energy along the path, from the separate reactants, their complex, or any intermediate that is reached before that rise's top. B3LYP-D4, with estimated thermal terms, judges which minima off the path are so reached. But where such a minimum seemed deep enough to raise the barrier, and its way in lay within about 30 kJ/mol of that top, ωB97M-V at 25 °C settles it for all methods. Every method's barrier is along the path that is lowest by ωB97M-V, which needn't be its own lowest. Rates are Eyring's, with no tunnelling or recrossing. The continuum is that of pure water at 25 °C at every temperature, which is a rough stand-in for a hot or concentrated bath, and its own entropy is counted in the energy. Bringing molecules together costs a gas's entropy here, so a barrier from the separate reactants probably grows too fast with temperature, by roughly 15 kJ/mol in 100 K, and these rates give no reliable activation energy."}, "known_errors": "These calculations missed their check against measurements, in every method. On 31 measured rates of molecules in water, ωB97M-V's barriers are 13 kJ/mol (17%) off on average, which is over a hundredfold in rate. It orders 49 of 53 clearly different pairs of molecules' rates rightly, but its differences are about as far off as the measured ones are large. Against 19 etch rates of Si, Ge and their compounds, each taken as one site's barrier, it's 27 kJ/mol (30%) off, and orders only 16 of 21 clear pairs rightly, so it doesn't predict selectivities. Its 22 activation energies are 30 kJ/mol (51%) too low on average. No molecule tested an oxidation, fluoride's attack on Si, or any bond of Si or Ge but Si–O, and nothing tested HfO₂, ZrO₂, a low-k film or any III–V compound but AlN. In our own tests, three new searches in place of the one, with an earlier and less thorough way of following them up, moved 102 barriers by 4 kJ/mol (6%) on average, 13 of them by over 10, and by at most 26. Converging and vibrating the structures again in a triple-zeta basis on every atom moved 21 smaller cases' barriers by 1.2 kJ/mol (1.4%) on average, and by at most 4. The forces leave out the grid's response. Adding it, on a finer grid, moved 34 structures' free energies by 0.3 kJ/mol on average (0.4% of a typical barrier), and by at most 3.", "separate_reactants": {"about": "The zero of every level is the cluster alone at 1 mol/L, and the etchant together with its waters at 13.8 mol/L, which is pure water's 55.3 shared among such clusters, each in the continuum.", "cluster": {"centre": "Ge2", "centre's_charge": 1.26, "centre's_neighbours": [{"atoms": "Ge2–O5", "group": "O(Ge), which leaves", "length_ang": 1.733, "bond_order": 0.86, "charge": -0.91, "hydrogen_bonds_accepted": 0}, {"atoms": "Ge2–Cl1", "group": "Cl", "length_ang": 2.152, "bond_order": 0.88, "charge": -0.29, "hydrogen_bonds_accepted": 0, "angle_from_the_leaving_atom": 108}, {"atoms": "Ge2–Cl3", "group": "Cl", "length_ang": 2.159, "bond_order": 0.86, "charge": -0.3, "hydrogen_bonds_accepted": 0, "angle_from_the_leaving_atom": 112}, {"atoms": "Ge2–Cl4", "group": "Cl", "length_ang": 2.159, "bond_order": 0.86, "charge": -0.3, "hydrogen_bonds_accepted": 0, "angle_from_the_leaving_atom": 112}], "highest_filled_eV": -11.181, "lowest_empty_eV": -0.117}, "etchant_with_its_waters": {"molecules": "4 H₂O", "highest_filled_eV": -11.552}}, "mechanism": "associative: the centre takes a new group, and the bond breaks afterwards", "lowest_path_found": [{"point": "the reactants' complex", "molecules": "Ge₂H₃OCl₃ + 4 H₂O", "free_energy_at_25_C_kJ_per_mol": {"ωB97M-V": 27.8, "PBE0-D3(BJ)": 26.2, "r²SCAN-D4": 26.3, "LC-ωPBE-D3(BJ)": 27.2, "ωB97M-V in C-PCM": 37.4}, "energy_without_thermal_terms_by_ωB97M-V_kJ_per_mol": -24.7, "centre": "Ge2", "centre's_charge": 1.25, "centre's_neighbours": [{"atoms": "Ge2–O5", "group": "O(Ge), which leaves", "length_ang": 1.741, "bond_order": 0.83, "charge": -0.9, "hydrogen_bonds_accepted": 1}, {"atoms": "Ge2–Cl1", "group": "Cl", "length_ang": 2.149, "bond_order": 0.89, "charge": -0.29, "hydrogen_bonds_accepted": 0, "angle_from_the_leaving_atom": 108}, {"atoms": "Ge2–Cl3", "group": "Cl", "length_ang": 2.152, "bond_order": 0.87, "charge": -0.29, "hydrogen_bonds_accepted": 0, "angle_from_the_leaving_atom": 112}, {"atoms": "Ge2–Cl4", "group": "Cl", "length_ang": 2.156, "bond_order": 0.87, "charge": -0.29, "hydrogen_bonds_accepted": 0, "angle_from_the_leaving_atom": 112}]}, {"point": "saddle 1", "what": "Between the two ends of its descents, Ge2–O8 forms.", "unstable_mode_per_cm": "20i", "that_mode_mostly_changes": ["Ge2–O8"], "free_energy_at_25_C_kJ_per_mol": {"ωB97M-V": 34.4, "PBE0-D3(BJ)": 38.9, "r²SCAN-D4": 37.0, "LC-ωPBE-D3(BJ)": 36.8, "ωB97M-V in C-PCM": 33.7}, "energy_without_thermal_terms_by_ωB97M-V_kJ_per_mol": -16.0, "centre": "Ge2", "centre's_charge": 1.25, "centre's_neighbours": [{"atoms": "Ge2–O5", "group": "O(Ge), which leaves", "length_ang": 1.741, "bond_order": 0.83, "charge": -0.89, "hydrogen_bonds_accepted": 1}, {"atoms": "Ge2–Cl1", "group": "Cl", "length_ang": 2.178, "bond_order": 0.84, "charge": -0.33, "hydrogen_bonds_accepted": 0, "angle_from_the_leaving_atom": 104}, {"atoms": "Ge2–Cl3", "group": "Cl", "length_ang": 2.155, "bond_order": 0.88, "charge": -0.29, "hydrogen_bonds_accepted": 0, "angle_from_the_leaving_atom": 117}, {"atoms": "Ge2–Cl4", "group": "Cl", "length_ang": 2.154, "bond_order": 0.88, "charge": -0.29, "hydrogen_bonds_accepted": 0, "angle_from_the_leaving_atom": 114}, {"atoms": "Ge2–O8", "group": "OH₂", "length_ang": 2.952, "bond_order": 0.06, "charge": -0.8, "hydrogen_bonds_accepted": 0, "angle_from_the_leaving_atom": 74}]}, {"point": "intermediate 1", "what": "an adduct", "molecules": "Ge₂H₅O₂Cl₃ + 3 H₂O", "free_energy_at_25_C_kJ_per_mol": {"ωB97M-V": 21.8, "PBE0-D3(BJ)": 23.6, "r²SCAN-D4": 16.5, "LC-ωPBE-D3(BJ)": 24.8, "ωB97M-V in C-PCM": 23.5}, "energy_without_thermal_terms_by_ωB97M-V_kJ_per_mol": -31.8, "centre": "Ge2", "centre's_charge": 1.26, "centre's_neighbours": [{"atoms": "Ge2–O5", "group": "O(Ge), which leaves", "length_ang": 1.776, "bond_order": 0.76, "charge": -0.9, "hydrogen_bonds_accepted": 1}, {"atoms": "Ge2–Cl1", "group": "Cl", "length_ang": 2.305, "bond_order": 0.66, "charge": -0.45, "hydrogen_bonds_accepted": 0, "angle_from_the_leaving_atom": 95}, {"atoms": "Ge2–Cl3", "group": "Cl", "length_ang": 2.195, "bond_order": 0.82, "charge": -0.34, "hydrogen_bonds_accepted": 0, "angle_from_the_leaving_atom": 120}, {"atoms": "Ge2–Cl4", "group": "Cl", "length_ang": 2.198, "bond_order": 0.81, "charge": -0.34, "hydrogen_bonds_accepted": 0, "angle_from_the_leaving_atom": 120}, {"atoms": "Ge2–O7", "group": "OH₂", "length_ang": 2.026, "bond_order": 0.41, "charge": -0.7, "hydrogen_bonds_accepted": 0, "angle_from_the_leaving_atom": 88}]}, {"point": "saddle 2", "what": "Between the two ends of its descents, H15 moves from O7 to O9.", "unstable_mode_per_cm": "563i", "that_mode_mostly_changes": ["O9–H15", "O7–H15"], "free_energy_at_25_C_kJ_per_mol": {"ωB97M-V": 32.0, "PBE0-D3(BJ)": 29.4, "r²SCAN-D4": 19.9, "LC-ωPBE-D3(BJ)": 33.4, "ωB97M-V in C-PCM": 32.1}, "energy_without_thermal_terms_by_ωB97M-V_kJ_per_mol": -16.0, "centre": "Ge2", "centre's_charge": 1.27, "centre's_neighbours": [{"atoms": "Ge2–O5", "group": "O(Ge), which leaves", "length_ang": 1.782, "bond_order": 0.75, "charge": -0.91, "hydrogen_bonds_accepted": 1}, {"atoms": "Ge2–Cl1", "group": "Cl", "length_ang": 2.332, "bond_order": 0.63, "charge": -0.46, "hydrogen_bonds_accepted": 0, "angle_from_the_leaving_atom": 94}, {"atoms": "Ge2–Cl3", "group": "Cl", "length_ang": 2.213, "bond_order": 0.8, "charge": -0.36, "hydrogen_bonds_accepted": 0, "angle_from_the_leaving_atom": 120}, {"atoms": "Ge2–Cl4", "group": "Cl", "length_ang": 2.206, "bond_order": 0.8, "charge": -0.35, "hydrogen_bonds_accepted": 0, "angle_from_the_leaving_atom": 119}, {"atoms": "Ge2–O7", "group": "OH₂", "length_ang": 1.958, "bond_order": 0.48, "charge": -0.75, "hydrogen_bonds_accepted": 0, "angle_from_the_leaving_atom": 90}], "other_changing_bonds": [{"atoms": "O7–H15", "length_ang": 1.204, "bond_order": 0.42}, {"atoms": "O9–H15", "length_ang": 1.213, "bond_order": 0.41}]}, {"point": "intermediate 2", "what": "an adduct", "molecules": "Ge₂H₄O₂Cl₃⁻ + H₃O⁺ + 2 H₂O", "free_energy_at_25_C_kJ_per_mol": {"ωB97M-V": 27.0, "PBE0-D3(BJ)": 24.5, "r²SCAN-D4": 16.4, "LC-ωPBE-D3(BJ)": 30.1, "ωB97M-V in C-PCM": 34.8}, "energy_without_thermal_terms_by_ωB97M-V_kJ_per_mol": -36.5, "centre": "Ge2", "centre's_charge": 1.33, "centre's_neighbours": [{"atoms": "Ge2–O5", "group": "O(Ge), which leaves", "length_ang": 1.79, "bond_order": 0.72, "charge": -0.89, "hydrogen_bonds_accepted": 1}, {"atoms": "Ge2–Cl1", "group": "Cl", "length_ang": 2.275, "bond_order": 0.69, "charge": -0.45, "hydrogen_bonds_accepted": 0, "angle_from_the_leaving_atom": 93}, {"atoms": "Ge2–Cl3", "group": "Cl", "length_ang": 2.495, "bond_order": 0.46, "charge": -0.54, "hydrogen_bonds_accepted": 1, "angle_from_the_leaving_atom": 88}, {"atoms": "Ge2–Cl4", "group": "Cl", "length_ang": 2.195, "bond_order": 0.82, "charge": -0.33, "hydrogen_bonds_accepted": 0, "angle_from_the_leaving_atom": 118}, {"atoms": "Ge2–O9", "group": "OH", "length_ang": 1.805, "bond_order": 0.73, "charge": -0.81, "hydrogen_bonds_accepted": 1, "angle_from_the_leaving_atom": 121}]}, {"point": "saddle 3", "what": "Between the two ends of its descents, H21 moves from O10 to O5.", "unstable_mode_per_cm": "607i", "that_mode_mostly_changes": ["O5–H21", "O10–H21"], "free_energy_at_25_C_kJ_per_mol": {"ωB97M-V": 25.1, "PBE0-D3(BJ)": 23.0, "r²SCAN-D4": 13.6, "LC-ωPBE-D3(BJ)": 26.7, "ωB97M-V in C-PCM": 23.7}, "energy_without_thermal_terms_by_ωB97M-V_kJ_per_mol": -19.3, "note": "By ωB97M-V, with the thermal terms, it lies under a neighbouring minimum, and so is no barrier from that side.", "centre": "Ge2", "centre's_charge": 1.28, "centre's_neighbours": [{"atoms": "Ge2–O5", "group": "O(Ge), which leaves", "length_ang": 1.903, "bond_order": 0.53, "charge": -0.84, "hydrogen_bonds_accepted": 1}, {"atoms": "Ge2–Cl1", "group": "Cl", "length_ang": 2.357, "bond_order": 0.61, "charge": -0.49, "hydrogen_bonds_accepted": 0, "angle_from_the_leaving_atom": 177}, {"atoms": "Ge2–Cl3", "group": "Cl", "length_ang": 2.211, "bond_order": 0.79, "charge": -0.34, "hydrogen_bonds_accepted": 0, "angle_from_the_leaving_atom": 91}, {"atoms": "Ge2–Cl4", "group": "Cl", "length_ang": 2.203, "bond_order": 0.8, "charge": -0.35, "hydrogen_bonds_accepted": 0, "angle_from_the_leaving_atom": 90}, {"atoms": "Ge2–O7", "group": "OH", "length_ang": 1.809, "bond_order": 0.72, "charge": -0.82, "hydrogen_bonds_accepted": 1, "angle_from_the_leaving_atom": 88}], "other_changing_bonds": [{"atoms": "O5–H21", "length_ang": 1.211, "bond_order": 0.41}, {"atoms": "O10–H21", "length_ang": 1.206, "bond_order": 0.42}], "other_imaginary_modes_counted_as_real_per_cm": ["5i"]}, {"point": "intermediate 3", "what": "an adduct", "molecules": "Ge₂H₅O₂Cl₃ + 3 H₂O", "free_energy_at_25_C_kJ_per_mol": {"ωB97M-V": 25.5, "PBE0-D3(BJ)": 27.1, "r²SCAN-D4": 21.3, "LC-ωPBE-D3(BJ)": 28.6, "ωB97M-V in C-PCM": 27.5}, "energy_without_thermal_terms_by_ωB97M-V_kJ_per_mol": -31.6, "centre": "Ge2", "centre's_charge": 1.28, "centre's_neighbours": [{"atoms": "Ge2–O5", "group": "OH(Ge), which leaves", "length_ang": 1.961, "bond_order": 0.45, "charge": -0.78, "hydrogen_bonds_accepted": 0}, {"atoms": "Ge2–Cl1", "group": "Cl", "length_ang": 2.195, "bond_order": 0.81, "charge": -0.34, "hydrogen_bonds_accepted": 0, "angle_from_the_leaving_atom": 89}, {"atoms": "Ge2–Cl3", "group": "Cl", "length_ang": 2.316, "bond_order": 0.66, "charge": -0.46, "hydrogen_bonds_accepted": 0, "angle_from_the_leaving_atom": 177}, {"atoms": "Ge2–Cl4", "group": "Cl", "length_ang": 2.199, "bond_order": 0.8, "charge": -0.33, "hydrogen_bonds_accepted": 0, "angle_from_the_leaving_atom": 89}, {"atoms": "Ge2–O8", "group": "OH", "length_ang": 1.798, "bond_order": 0.73, "charge": -0.81, "hydrogen_bonds_accepted": 1, "angle_from_the_leaving_atom": 86}]}, {"point": "saddle 4", "what": "Between the two ends of its descents, Ge2–O5 breaks.", "unstable_mode_per_cm": "9i", "that_mode_mostly_changes": ["Ge2–O5"], "free_energy_at_25_C_kJ_per_mol": {"ωB97M-V": 39.3, "PBE0-D3(BJ)": 42.0, "r²SCAN-D4": 36.9, "LC-ωPBE-D3(BJ)": 43.7, "ωB97M-V in C-PCM": 38.8}, "energy_without_thermal_terms_by_ωB97M-V_kJ_per_mol": -16.8, "centre": "Ge2", "centre's_charge": 1.25, "centre's_neighbours": [{"atoms": "Ge2–O5", "group": "OH(Ge), which leaves", "length_ang": 2.572, "bond_order": 0.14, "charge": -0.81, "hydrogen_bonds_accepted": 1}, {"atoms": "Ge2–Cl1", "group": "Cl", "length_ang": 2.166, "bond_order": 0.85, "charge": -0.3, "hydrogen_bonds_accepted": 0, "angle_from_the_leaving_atom": 79}, {"atoms": "Ge2–Cl3", "group": "Cl", "length_ang": 2.169, "bond_order": 0.85, "charge": -0.3, "hydrogen_bonds_accepted": 0, "angle_from_the_leaving_atom": 81}, {"atoms": "Ge2–Cl4", "group": "Cl", "length_ang": 2.204, "bond_order": 0.8, "charge": -0.37, "hydrogen_bonds_accepted": 0, "angle_from_the_leaving_atom": 178}, {"atoms": "Ge2–O9", "group": "OH", "length_ang": 1.754, "bond_order": 0.84, "charge": -0.84, "hydrogen_bonds_accepted": 0, "angle_from_the_leaving_atom": 80}]}, {"point": "the products' complex", "molecules": "GeHOCl₃ + GeH₄O + 3 H₂O", "free_energy_at_25_C_kJ_per_mol": {"ωB97M-V": 26.9, "PBE0-D3(BJ)": 20.4, "r²SCAN-D4": 19.8, "LC-ωPBE-D3(BJ)": 23.7, "ωB97M-V in C-PCM": 28.4}, "energy_without_thermal_terms_by_ωB97M-V_kJ_per_mol": -20.4, "centre": "Ge2", "centre's_charge": 1.26, "centre's_neighbours": [{"atoms": "Ge2–O5", "group": "OH(Ge), which leaves", "length_ang": 3.604, "bond_order": 0, "charge": -0.84, "hydrogen_bonds_accepted": 1}, {"atoms": "Ge2–Cl1", "group": "Cl", "length_ang": 2.157, "bond_order": 0.87, "charge": -0.3, "hydrogen_bonds_accepted": 0}, {"atoms": "Ge2–Cl3", "group": "Cl", "length_ang": 2.155, "bond_order": 0.87, "charge": -0.3, "hydrogen_bonds_accepted": 0}, {"atoms": "Ge2–Cl4", "group": "Cl", "length_ang": 2.15, "bond_order": 0.89, "charge": -0.29, "hydrogen_bonds_accepted": 0}, {"atoms": "Ge2–O7", "group": "OH", "length_ang": 1.747, "bond_order": 0.84, "charge": -0.84, "hydrogen_bonds_accepted": 1}]}], "barrier": {"at_25_C_kJ_per_mol": {"ωB97M-V": 39.3, "PBE0-D3(BJ)": 42.0, "r²SCAN-D4": 37.0, "LC-ωPBE-D3(BJ)": 43.7, "ωB97M-V in C-PCM": 38.8}, "range_over_the_methods_kJ_per_mol": 6.7, "that_range_as_percent_of_ωB97M-V's_barrier": 17, "by_ωB97M-V_it_runs": "from the separate reactants to saddle 4", "its_parts_by_ωB97M-V_kJ_per_mol": {"energy_in_a_vacuum": -9.1, "the_continuum": -7.7, "zero_point_energy": 7.0, "thermal_enthalpy": -1.0, "minus_T_times_entropy": 50.2}, "the_same_rise_by_the_structures'_B3LYP-D4_kJ_per_mol": 43.4}, "rates": [{"celsius": 25, "barrier_by_ωB97M-V_kJ_per_mol": 39.3, "log10_of_the_rate_per_second_in_pure_water": {"ωB97M-V": 5.9, "PBE0-D3(BJ)": 5.4, "r²SCAN-D4": 6.3, "LC-ωPBE-D3(BJ)": 5.1, "ωB97M-V in C-PCM": 6.0}}, {"celsius": 80, "barrier_by_ωB97M-V_kJ_per_mol": 49.1, "log10_of_the_rate_per_second_in_pure_water": {"ωB97M-V": 5.6, "PBE0-D3(BJ)": 5.2, "r²SCAN-D4": 6.0, "LC-ωPBE-D3(BJ)": 5.0, "ωB97M-V in C-PCM": 5.7}}, {"celsius": 160, "barrier_by_ωB97M-V_kJ_per_mol": 63.3, "log10_of_the_rate_per_second_in_pure_water": {"ωB97M-V": 5.3, "PBE0-D3(BJ)": 5.0, "r²SCAN-D4": 5.6, "LC-ωPBE-D3(BJ)": 4.8, "ωB97M-V in C-PCM": 5.4}}], "net_reaction": {"about": "That bond's reaction with the neutral reagent, between separate molecules in the continuum with no explicit water, each at 1 mol/L but for water, which is pure. Against eight measured equilibria, ωB97M-V's net reactions are 28 kJ/mol (109%) too favourable for the four in which HF replaces a borate's OH, and 6 (47%) off on average for the rest.", "smiles": "O + [Cl][Ge]([Cl])([Cl])[O][GeH3] >> [OH][GeH3] + [OH][Ge]([Cl])([Cl])[Cl]", "free_energy_at_25_C_kJ_per_mol": {"ωB97M-V": 4.1, "PBE0-D3(BJ)": 3.7, "r²SCAN-D4": 2.0, "LC-ωPBE-D3(BJ)": 5.3, "CCSD(T)": 6.4, "ωB97M-V in C-PCM": 4.3}, "energy_without_thermal_terms_by_ωB97M-V_kJ_per_mol": 17.9}, "other_saddles_or_held_points": {"about": "These are the structures' own B3LYP-D4 energies, with no thermal terms, above the reactants' complex. None is on the paths above.", "list": [{"between": ["intermediate 1", "an adduct"], "is_a_saddle": true, "energy_kJ_per_mol": 22.5, "changing_bonds_ang": ["Ge–O 2.69"]}, {"between": ["intermediate 3", "an adduct"], "is_a_saddle": true, "energy_kJ_per_mol": 22.7, "changing_bonds_ang": ["Ge–O 2.92"]}, {"between": ["the products' complex", "an adduct"], "is_a_saddle": true, "energy_kJ_per_mol": 30.0, "changing_bonds_ang": ["Ge–O 2.65"]}, {"between": ["an adduct", "an adduct"], "is_a_saddle": true, "energy_kJ_per_mol": 34.6, "changing_bonds_ang": ["O–H 1.44", "O–H 1.10", "O–H 1.06", "O–H 1.37"]}]}, "starts_in_the_search": 10839, "doubts": ["Some of these results are doubtful; see the notes after them."], "series": ["Ge–OGeH₃, with OH or Cl on the centre, in which what changes is the number of Cl groups on the centre", "GeCl₃–OGeH₃ with each etchant"], "structures_ang": {"the separate cluster": ["Cl 2.172 -1.576 -2.072", "Ge 1.094 -0.013 -1.060", "Cl 0.075 1.172 -2.548", "Cl 2.530 1.259 -0.071", "O -0.002 -0.765 0.053", "Ge -1.266 -0.111 1.235", "H -1.821 -1.402 1.841", "H -0.504 0.769 2.233", "H -2.279 0.668 0.389"], "the reactants' complex": ["Cl -2.918 -1.014 1.845", "Ge -2.421 0.464 0.365", "Cl -1.034 1.864 1.230", "Cl -4.215 1.535 -0.168", "O -1.727 -0.364 -0.999", "Ge -1.330 0.204 -2.724", "O 1.012 -1.207 2.494", "O 0.612 -1.803 -0.183", "O 2.514 0.995 1.793", "O 2.105 0.411 -0.865", "H -0.444 1.445 -2.567", "H -0.604 -1.018 -3.287", "H -2.682 0.497 -3.383", "H 0.229 -0.901 2.976", "H 1.554 -0.393 2.340", "H -0.261 -1.450 -0.444", "H 0.665 -1.647 0.790", "H 2.424 0.867 0.815", "H 3.461 0.894 1.974", "H 1.567 -0.405 -0.700", "H 1.493 1.026 -1.299"], "saddle 1": ["Cl -1.444 -1.276 -3.451", "Ge -0.195 -1.488 -1.679", "Cl 1.319 -2.913 -2.245", "Cl -1.534 -2.298 -0.199", "O 0.344 0.132 -1.334", "Ge 2.009 0.881 -1.022", "O -1.741 1.873 -0.731", "O 1.516 -1.685 0.718", "O -2.171 0.895 1.790", "O 0.199 -0.194 2.617", "H 3.056 -0.136 -1.482", "H 2.043 1.195 0.474", "H 1.955 2.137 -1.900", "H -1.008 1.284 -1.019", "H -2.465 1.689 -1.349", "H 1.472 -2.609 1.002", "H 1.026 -1.180 1.412", "H -2.068 1.281 0.884", "H -2.443 1.637 2.351", "H 0.776 0.549 2.850", "H -0.645 0.226 2.312"], "intermediate 1": ["Cl -0.914 -1.946 2.914", "Ge -1.050 -1.182 0.743", "Cl -0.588 -3.156 -0.097", "Cl -3.153 -0.583 0.964", "O 0.244 0.020 0.931", "Ge 0.596 1.127 2.358", "O -1.229 -0.563 -1.178", "O -1.398 2.073 -1.190", "O 0.844 -1.089 -2.678", "O 2.481 -0.470 -0.611", "H 1.260 2.326 1.670", "H -0.749 1.474 3.007", "H 1.547 0.379 3.299", "H -0.437 -0.781 -1.776", "H -1.326 0.438 -1.208", "H 1.557 -0.882 -2.019", "H -2.309 2.405 -1.136", "H 0.943 -0.430 -3.382", "H 1.714 -0.306 -0.012", "H 2.940 -1.232 -0.226", "H -0.976 2.376 -0.370"], "saddle 2": ["Cl -1.695 1.982 2.628", "Ge -0.601 0.158 1.673", "Cl -1.223 -1.149 3.347", "Cl 1.326 1.230 1.731", "O -1.580 0.203 0.184", "Ge -3.343 0.669 -0.044", "O 0.416 -1.356 0.960", "O -0.042 0.786 -2.034", "O 1.630 -1.043 -1.107", "O 4.049 -0.026 -0.580", "H -4.124 0.149 1.168", "H -3.693 -0.073 -1.342", "H -3.415 2.192 -0.205", "H -0.152 -2.134 0.830", "H 1.035 -1.203 -0.062", "H -0.661 0.613 -1.284", "H -0.534 0.544 -2.833", "H 1.097 -0.339 -1.582", "H 2.534 -0.662 -0.919", "H 4.201 0.042 0.376", "H 4.774 -0.583 -0.905"], "intermediate 2": ["Cl 0.679 1.809 -2.729", "Ge 0.485 1.689 -0.465", "Cl 0.056 1.533 1.988", "Cl 1.726 3.458 -0.082", "O 1.269 0.083 -0.379", "Ge 2.610 -0.476 0.762", "O -1.310 -1.397 1.848", "O -0.602 -1.724 -0.593", "O -1.307 1.842 -0.616", "O -2.392 -0.391 -1.822", "H 3.501 -1.317 -0.162", "H 1.932 -1.311 1.852", "H 3.307 0.780 1.292", "H 0.185 -1.085 -0.607", "H -0.883 -2.006 2.472", "H -1.340 -1.258 -1.149", "H -0.916 -1.690 0.385", "H -1.704 1.855 0.273", "H -0.903 -0.521 2.025", "H -2.296 -0.369 -2.788", "H -2.096 0.496 -1.504"], "saddle 3": ["Cl -0.915 -3.498 -2.037", "Ge -1.071 -1.498 -0.800", "Cl -3.278 -1.639 -0.799", "Cl -0.045 -2.418 0.918", "O -1.150 0.157 0.136", "Ge -2.309 1.568 -0.189", "O -0.153 -0.655 -2.111", "O 1.863 -0.280 3.140", "O 2.237 0.486 -1.279", "O 0.953 0.994 0.977", "H -1.476 2.788 0.218", "H -3.526 1.343 0.712", "H -2.642 1.531 -1.683", "H 0.035 -1.275 -2.837", "H 1.417 0.106 -1.675", "H 2.309 -1.122 2.951", "H 2.526 0.247 3.614", "H 1.572 0.857 0.201", "H 2.438 1.272 -1.809", "H 1.315 0.488 1.759", "H -0.099 0.548 0.593"], "intermediate 3": ["Cl 3.069 0.793 -1.739", "Ge 1.941 -0.921 -0.962", "Cl 2.804 -2.374 -2.545", "Cl 2.876 -2.026 0.694", "O 1.124 0.273 0.362", "Ge 0.627 0.027 2.154", "O -2.062 -1.275 -0.041", "O 0.263 -1.234 -1.527", "O -0.226 2.169 -0.691", "O -2.684 1.377 0.060", "H 1.917 0.222 2.951", "H 0.045 -1.384 2.238", "H -0.401 1.143 2.342", "H -1.207 -1.285 -0.530", "H -1.847 -1.618 0.840", "H -1.168 1.968 -0.435", "H 0.256 -1.858 -2.272", "H 0.602 1.049 -0.071", "H -0.018 3.021 -0.277", "H -2.523 0.399 0.038", "H -3.388 1.534 -0.588"], "saddle 4": ["Cl 0.016 2.330 -2.179", "Ge -1.039 0.444 -2.310", "Cl -3.095 0.573 -1.633", "Cl -1.317 0.311 -4.492", "O -0.609 0.597 0.221", "Ge -1.453 1.729 1.401", "O 2.366 -1.834 1.287", "O -0.179 -2.056 0.432", "O -0.172 -1.062 -2.068", "O 2.155 0.746 0.402", "H -2.728 1.018 1.876", "H -1.733 2.984 0.574", "H -0.458 1.978 2.544", "H 2.399 -0.890 0.986", "H 0.747 -2.132 0.786", "H -0.620 -0.338 0.532", "H -0.655 -2.863 0.677", "H -0.187 -1.444 -1.147", "H 3.016 -2.299 0.739", "H 1.173 0.785 0.309", "H 2.371 1.421 1.063"], "the products' complex": ["Cl 2.414 -3.088 -0.683", "Ge 2.212 -0.992 -0.218", "Cl 1.613 0.021 -2.024", "Cl 4.133 -0.247 0.393", "O -1.334 -1.058 0.427", "Ge -1.759 -2.611 -0.449", "O 1.098 -0.714 1.099", "O 1.043 1.935 1.995", "O -0.127 3.032 -0.227", "O -1.965 1.162 -0.973", "H -1.093 -2.566 -1.833", "H -1.172 -3.701 0.454", "H -3.291 -2.672 -0.544", "H 1.103 0.987 1.741", "H 0.111 -0.873 0.832", "H 0.315 2.688 0.590", "H 1.961 2.215 2.129", "H -1.303 1.859 -0.730", "H -0.545 3.863 0.042", "H -1.583 -0.249 -0.100", "H -1.832 1.007 -1.921"]}, "notes_on_the_results": {"doubts": ["For saddle 1: the surface is so flat that the vibrations don't confirm it as a saddle.", "For saddle 4: the surface is so flat that the vibrations don't confirm it as a saddle."]}, "run_times": ["search by a learned potential (OrbMol-v2) plus a model of solvation, 2 runs (12 to 21 atoms): 287 to 1,100 s each on 16 vCPUs (AMD EPYC).", "convergence of saddles, with the descents to their ends, by B3LYP-D4 in C-PCM water, in PySCF, 9 runs (21 atoms): 413 to 1,148 s each on 8 vCPUs (AMD EPYC, Intel Xeon).", "relaxation of the lowest candidates by B3LYP-D4 in C-PCM water, in PySCF, 5 runs (21 atoms): 363 to 514 s each on 8 vCPUs (AMD EPYC, Intel Xeon).", "vibrations by B3LYP-D4 in C-PCM water, in PySCF, 10 runs (9 to 21 atoms): 152 to 1,614 s each on 16 vCPUs (AMD EPYC, Intel Xeon).", "def2-TZVPD single points in PySCF, in four functionals in SMD water, and in ωB97M-V also in C-PCM and a vacuum, 18 runs (3 to 21 atoms): 18 to 957 s each on 4 vCPUs (AMD EPYC, Intel Xeon).", "search by a learned potential (OrbMol-v2) plus a model of solvation, 4 runs (3 to 9 atoms): 10 to 203 s each on 4 vCPUs (AMD EPYC).", "relaxation of the lowest candidates by B3LYP-D4 in C-PCM water, in PySCF, 5 runs (3 to 12 atoms): 17 to 278 s each on 4 vCPUs (AMD EPYC).", "vibrations by B3LYP-D4 in C-PCM water, in PySCF, 4 runs (3 to 12 atoms): 7 to 235 s each on 4 vCPUs (AMD EPYC, Intel Xeon)."]}